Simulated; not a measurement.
{"formula": "Pb5Ge3O11", "space_group": "P3", "property": "the elastic constants, and the bulk, shear and Young's moduli", "method": {"name": "small strains, starting from the crystal as relaxed in PBE", "program": "our DFT code", "run_in": "PBE", "as_run": ["Our DFT code strained the relaxed crystal, in PBE."], "in_general": "The cell is strained slightly along each independent direction, its atoms are relaxed, and the elastic constants are read from the stresses, in the ground state's own method and magnetic order. The moduli are Hill's means for a dense polycrystal at 0 K. They say how a perfect crystal gives at first, and nothing of when it yields or breaks. Our DFT code, VASP or ABINIT gives the forces and stresses, and our own scripts fit the constants to them. Outside our DFT code they also relax the atoms, and they correct VASP's stress for its cutoff."}, "notes": ["Our DFT code strained the relaxed crystal, in PBE."], "structure": {"cell": {"a": 10.463, "c": 10.944}, "sites": [["Pb", "1a", 0, 0, 0], ["Pb", "1a", 0, 0, 0.3244], ["Pb", "1a", 0, 0, 0.6433], ["Pb", "1b", "1/3", "2/3", 0.3289], ["Pb", "1b", "1/3", "2/3", 0.6677], ["Pb", "1b", "1/3", "2/3", 0.9892], ["Pb", "3d", 0.3903, 0.0544, 0.5107], ["Pb", "3d", 0.4026, 0.0731, 0.1403], ["Pb", "3d", 0.4047, 0.3359, 0.8515], ["Ge", "3d", 0.0545, 0.7141, 0.1697], ["Ge", "3d", 0.0504, 0.3254, 0.8311], ["Ge", "3d", 0.0605, 0.7052, 0.4711], ["O", "3d", 0.0237, 0.6208, 0.318], ["O", "3d", 0.0851, 0.84, 0.8707], ["O", "3d", 0.1527, 0.5221, 0.8295], ["O", "3d", 0.1764, 0.4256, 0.1533], ["O", "3d", 0.1699, 0.1658, 0.4849], ["O", "3d", 0.1913, 0.1462, 0.1622], ["O", "3d", 0.2016, 0.4609, 0.479], ["O", "3d", 0.2849, 0.0393, 0.6913], ["O", "3d", 0.3618, 0.0973, 0.9396], ["O", "3d", 0.4326, 0.4162, 0.0617], ["O", "3d", 0.4396, 0.4234, 0.5783]], "relaxed_in": "PBE", "starting_structure": "a measured one from the Crystallography Open Database"}, "values": {"bulk_modulus_in_GPa": 31, "shear_modulus_in_GPa": 19, "Young's_modulus_in_GPa": 47}, "notes_on_the_results": {"notes": ["Elastic constants in GPa (atoms relaxed under strains of about 1%, x along a and y in the plane of a and b): C₁₁ = 60.0, C₁₂ = 23.4, C₁₃ = 12.1, C₃₃ = 64.7, C₄₄ = 16.6, C₁₄ = 0.2, C₁₅ = −1.5.", "A polycrystal, by Hill's mean: bulk modulus 31.1 GPa, shear modulus 19.1 GPa, Young's modulus 47.5 GPa, Poisson's ratio 0.25."]}, "run_times": {"this_calculation": ["Our DFT code, PBE relaxation in a fixed cell for the elastic constants, 5 runs (57 atoms, 18 k-points): from 60 s (3 steps) to 1.8 min (6 steps) on 16 vCPUs (AMD EPYC), summing to 7.5 min."]}}